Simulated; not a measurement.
{"formula": "Sn2Se3S", "space_group": "Pmn2_1", "property": "Bader charges", "method": {"name": "r²SCAN+rVV10, with Bader's analysis of the density", "program": "our DFT code", "known_error": "In our tests on over 100 crystals, our DFT code's and VASP's mean charges of an element differed by 0.01 e in the median, and by about 0.3 e at most, in perchlorates, where our DFT code's match a calculation with all the electrons."}, "notes": ["A Bader charge is not an oxidation state: in a salt it's usually smaller, and in an alloy it also counts how the atoms share the space.", "Our own script averages the atoms' charges, and gives any maximum of the density on a bond between two like atoms of a non-metal or metalloid to those atoms.", "The values leave out spin–orbit coupling."], "caution": "The crystal's structure or ground state is in some doubt; see the notes after the results.", "structure": {"cell": {"a": 3.785, "b": 6.55, "c": 12.393}, "sites": [["Sn", "2a", 0, 0.0819, 0], ["Sn", "2a", 0, 0.4143, 0.4991], ["Se", "2a", 0, 0.0816, 0.3717], ["Se", "2a", 0, 0.4158, 0.8719], ["Se", "2a", 0, 0.7491, 0.6283], ["S", "2a", 0, 0.7506, 0.1151]], "relaxed_in": "r²SCAN+rVV10", "starting_structure": "a calculated one from the Open Quantum Materials Database"}, "values": {"mean_charges_e": {"Sn": 1.45, "Se": -0.68, "S": -0.85}, "mean_basin_volumes_Å3": {"Sn": 16.1, "Se": 30.9, "S": 28.7}}, "ground_state": {"method": "r²SCAN+rVV10", "program": "our DFT code", "energy_above_hull_meV_per_atom": 7, "magnetic_order": "none"}, "notes_on_the_results": {"notes": ["The remaining notes are on the crystal's structure and ground state.", "At its size, the gap in r²SCAN+rVV10 is typically 20 to 40% too narrow, by our tests, and can be under half the real one."]}, "run_times": {"this_property": ["Our DFT code, r²SCAN+rVV10 single point with Bader charges (12 atoms, 112 k-points): 46 s on 4 vCPUs (AMD EPYC)."]}}